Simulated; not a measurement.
{"material": "amorphous SiO₂/largely crystalline HfO₂ with an oxide layer of 75% La and 25% Ga", "family": "dipole layers between amorphous silica and largely crystalline hafnia", "design": {"dopant": "La", "codopant": "Ga", "share": 25}, "added_cations_1e14_per_cm2": {"Ga": 1.81, "La": 5.44}, "method": "Learned potentials made this structure. NEP89 quenched the two films, and PET-MAD relaxed them, and then, with every mass set to 25 u, melted the middle of the stack at 5000 K, held it at 3200 K for 4.5 ps, cooled it to 1400 K in 9 ps and then to 100 K, and relaxed it. r²SCAN at 500 eV (PAW, Γ point, dipole correction) then relaxed it for up to 12 steps, towards 0.12 eV/Å. Atoms tagged 0 stayed where the potentials put them, and those tagged 2 moved as one body. The undoped stacks' and crystalline oxides' values were calculated beforehand in the DFT code, with the same PAW files. A threshold shift is the vacuum step of a blank, which is the same stack with a layer of HfO₂, less this stack's.", "check_against_measurements": "This method missed its check: for six elements, differences between mean shifts were 0.32 V off, where 0.25 was allowed and predicting no change gives 0.44. That supports a large change's direction, and not its size. The other quantities are unchecked. No measured shift was compared for Ga.", "limits": "There is no silicon channel, gate metal or fixed charge, and the layer was put at the interface by hand. The potentials have no explicit long-range electrostatics. PET-MAD's energies favour large dipoles more than r²SCAN's do, so it probably exaggerates differences between layers. The slab's free faces can set its gap. The melt's height is fixed by an assumed volume for each oxide, which the added thickness mostly repeats.", "note": "This is one small glass. Its step scatters from glass to glass by 0.6 to 1.2 V, depending on the layer, so only the mean of many is a prediction. A state's shares are as the DFT code divides it among the atoms, and another division would give other shares.", "zero_of_the_shifts": "The blank only adds HfO₂ to HfO₂, which should shift nothing, yet its vacuum step lies 0.26 ± 0.05 V from that of the stack with no layer, for an unknown cause. So the zero of these shifts is unsure by about that much, and those from the blank were mostly more negative than the measured ones.", "threshold_shift_of_all_cells_V": {"mean": -0.557, "standard_error": 0.062, "cells": 128, "mean_from_the_stack_with_no_layer": -0.292}, "r2SCAN": {"vacuum_step_hafnia_less_silica_eV": -1.546, "slab_gap_eV": 3.799, "highest_filled_state_shares": {"Si": 0.02, "O": 0.94, "Hf": 0.01, "La": 0.03, "Ga": 0.0}, "lowest_empty_state_shares": {"Si": 0.0, "O": 0.42, "Hf": 0.58, "La": 0.0, "Ga": 0.0}, "threshold_shift_V": -0.546, "largest_force_left_eV_per_angstrom": 0.106, "dopants": {"Ga": {"effective_coordination_number": 3.98, "oxygen_bond_angstrom": 1.85, "share_of_its_oxygens_on_Si": 0.29, "share_of_its_oxygens_on_Hf": 0.57}, "La": {"effective_coordination_number": 5.43, "oxygen_bond_angstrom": 2.419, "share_of_its_oxygens_on_Si": 0.52, "share_of_its_oxygens_on_Hf": 0.48}}, "Si_O_Si_bridges": 42, "oxygens_on_one_Si": 12, "O_O_bonds": 0}, "structure_from_the_learned_potentials": {"cell_angstrom": [10.5, 10.5, 29.0], "elements": "Si O Si Si Si O O O O Si O O Si O O O O O Si O O Si O O Si Si O Si O Si O O O O Si O O Si O Si O O O Si Si O Si Si Si O Si O O O Si O O O O O O O O Si O O O O O Si O O O Hf Hf Hf Hf Hf Hf O Hf O Hf O O O O O Hf Hf O O O O Hf O O O Hf O O O O O Hf O O O O Hf Hf Hf Hf O O O O O O O O Hf O Hf O O O Hf O O O O Hf O O O O Hf O Hf O O Hf O La La La Ga O Ga O O O O La O O O O O La La O O", "tags": "11110110001110111110001100100110001001000111100100111100011001000011011112122121111121212221122221111212121121221211221111211221112211222222122211111111111111111111", "positions_angstrom": [[6.968, 8.053, 11.841], [8.796, 0.521, 12.301], [3.635, 5.734, 14.216], [2.649, 7.886, 9.182], [8.864, 7.868, 6.211], [10.346, 2.487, 11.767], [1.95, 7.494, 10.608], [5.533, 2.681, 6.548], [7.373, 4.471, 5.908], [2.384, 2.802, 8.764], [3.026, 7.274, 14.309], [9.144, 4.021, 10.169], [5.275, 5.272, 11.738], [10.433, 10.126, 8.439], [5.252, 0.287, 10.388], [9.045, 1.198, 9.738], [7.529, 8.27, 10.325], [0.644, 0.029, 11.175], [8.378, 7.355, 9.287], [9.747, 3.645, 5.26], [7.304, 3.575, 8.353], [9.928, 2.061, 5.64], [2.44, 4.79, 14.871], [9.875, 7.145, 9.944], [4.35, 5.27, 8.668], [6.373, 3.944, 7.059], [3.305, 9.371, 9.31], [0.784, 9.171, 7.427], [3.167, 4.187, 8.549], [0.531, 6.749, 11.067], [0.731, 5.122, 11.167], [6.188, 0.344, 5.53], [8.029, 0.079, 7.375], [1.421, 7.861, 8.113], [0.118, 3.697, 10.717], [2.064, 2.247, 7.301], [4.922, 0.519, 7.882], [5.949, 2.648, 13.422], [10.311, 8.581, 6.29], [8.949, 4.845, 6.041], [3.718, 6.763, 8.748], [0.352, 7.276, 12.554], [8.136, 8.159, 12.951], [8.446, 4.569, 8.863], [4.122, 0.303, 9.263], [1.906, 10.106, 6.744], [2.13, 1.106, 6.167], [9.838, 0.947, 11.172], [5.07, 1.144, 6.382], [5.334, 5.141, 7.4], [5.2, 0.081, 11.993], [5.843, 9.104, 12.224], [3.186, 1.61, 9.526], [7.671, 5.907, 9.304], [7.746, 10.481, 5.769], [3.649, 1.097, 5.584], [9.071, 6.394, 5.536], [5.028, 5.066, 10.155], [5.989, 3.954, 12.398], [9.815, 1.931, 7.269], [0.899, 1.515, 5.169], [6.123, 1.266, 12.623], [9.45, 4.824, 7.598], [9.256, 0.728, 8.208], [8.181, 7.773, 7.696], [7.981, 8.925, 5.33], [3.921, 5.482, 12.601], [7.245, 2.966, 14.355], [8.751, 1.072, 5.052], [8.916, 8.727, 14.311], [6.364, 6.502, 12.016], [1.032, 3.098, 9.549], [1.434, 8.768, 19.782], [6.983, 9.11, 23.519], [6.594, 7.453, 19.164], [8.733, 6.526, 22.42], [5.23, 1.274, 22.417], [3.62, 5.376, 19.69], [5.231, 6.524, 22.421], [9.677, 3.219, 19.296], [8.819, 1.772, 18.204], [3.055, 10.456, 18.053], [9.968, 9.562, 19.622], [5.192, 6.466, 20.308], [1.73, 10.405, 23.888], [7.298, 0.313, 17.881], [10.486, 5.117, 21.94], [1.959, 2.318, 17.308], [10.482, 9.113, 23.519], [1.731, 6.524, 22.424], [10.478, 10.367, 21.935], [2.813, 10.356, 15.318], [2.303, 3.669, 19.688], [3.48, 10.362, 21.933], [10.482, 3.86, 23.521], [6.983, 2.387, 22.129], [1.729, 2.711, 23.945], [4.541, 3.928, 18.68], [8.832, 4.741, 17.817], [9.647, 2.858, 16.697], [1.752, 6.144, 20.32], [8.733, 7.962, 23.947], [6.289, 8.076, 17.294], [5.231, 10.403, 23.89], [6.652, 0.008, 19.813], [10.483, 7.643, 22.129], [8.634, 0.844, 20.146], [3.182, 6.641, 18.205], [8.73, 10.403, 23.894], [3.146, 9.796, 19.936], [8.733, 1.275, 22.419], [3.482, 9.11, 23.518], [1.042, 7.06, 18.406], [1.731, 7.964, 23.948], [2.152, 1.046, 20.228], [4.998, 5.678, 15.075], [6.984, 10.36, 21.934], [3.481, 7.636, 22.132], [5.168, 9.11, 19.654], [7.423, 3.155, 18.01], [0.823, 1.634, 15.117], [3.459, 2.152, 18.769], [10.481, 2.395, 22.126], [1.478, 0.454, 16.692], [10.342, 0.282, 18.023], [6.983, 7.637, 22.13], [8.729, 5.153, 23.891], [0.897, 3.601, 15.811], [10.073, 5.745, 19.22], [7.475, 5.804, 18.788], [5.232, 2.711, 23.944], [3.478, 5.11, 21.938], [0.512, 4.311, 20.16], [5.04, 1.213, 20.164], [6.979, 5.111, 21.936], [3.481, 2.388, 22.13], [5.23, 5.152, 23.893], [3.48, 3.859, 23.521], [8.733, 2.711, 23.947], [1.729, 1.276, 22.416], [8.985, 7.32, 15.107], [5.232, 7.962, 23.944], [6.982, 3.859, 23.519], [1.731, 5.154, 23.9], [0.743, 6.772, 14.932], [3.895, 8.244, 16.374], [1.811, 9.452, 12.742], [4.318, 0.979, 15.456], [7.927, 8.811, 19.87], [6.87, 9.642, 16.496], [8.118, 9.88, 15.165], [10.395, 9.384, 14.202], [4.682, 2.515, 14.428], [0.472, 5.342, 16.958], [5.703, 3.914, 16.621], [4.597, 1.877, 17.06], [3.736, 0.092, 12.588], [9.878, 8.148, 18.354], [1.542, 8.194, 16.726], [5.373, 9.992, 15.544], [9.181, 1.541, 14.212], [8.034, 5.36, 14.059], [10.14, 4.35, 14.422], [7.775, 5.102, 16.166]]}, "structure_after_r2SCAN": {"cell_angstrom": [10.5, 10.5, 29.0], "elements": "Si O Si Si Si O O O O Si O O Si O O O O O Si O O Si O O Si Si O Si O Si O O O O Si O O Si O Si O O O Si Si O Si Si Si O Si O O O Si O O O O O O O O Si O O O O O Si O O O Hf Hf Hf Hf Hf Hf O Hf O Hf O O O O O Hf Hf O O O O Hf O O O Hf O O O O O Hf O O O O Hf Hf Hf Hf O O O O O O O O Hf O Hf O O O Hf O O O O Hf O O O O Hf O Hf O O Hf O La La La Ga O Ga O O O O La O O O O O La La O O", "tags": "11110110001110111110001100100110001001000111100100111100011001000011011112122121111121212221122221111212121121221211221111211221112211222222122211111111111111111111", "positions_angstrom": [[6.918, 8.118, 11.802], [8.773, 0.487, 12.256], [3.488, 5.834, 14.11], [2.654, 7.892, 9.178], [8.864, 7.868, 6.211], [10.307, 2.493, 11.757], [1.942, 7.504, 10.597], [5.533, 2.681, 6.548], [7.373, 4.471, 5.908], [2.384, 2.802, 8.764], [2.899, 7.384, 14.212], [9.146, 4.037, 10.166], [5.208, 5.344, 11.703], [10.433, 10.126, 8.439], [5.281, 0.343, 10.376], [9.018, 1.214, 9.722], [7.485, 8.298, 10.287], [0.638, 0.061, 11.122], [8.358, 7.365, 9.283], [9.747, 3.645, 5.26], [7.304, 3.575, 8.353], [9.928, 2.061, 5.64], [2.282, 4.885, 14.726], [9.855, 7.158, 9.929], [4.35, 5.27, 8.668], [6.373, 3.944, 7.059], [3.327, 9.372, 9.322], [0.784, 9.171, 7.427], [3.167, 4.187, 8.549], [0.519, 6.765, 11.042], [0.739, 5.139, 11.134], [6.188, 0.344, 5.53], [8.029, 0.079, 7.375], [1.421, 7.861, 8.113], [0.12, 3.705, 10.714], [2.064, 2.247, 7.301], [4.922, 0.519, 7.882], [5.816, 2.733, 13.396], [10.311, 8.581, 6.29], [8.949, 4.845, 6.041], [3.718, 6.763, 8.748], [0.283, 7.301, 12.512], [8.088, 8.204, 12.906], [8.441, 4.576, 8.861], [4.133, 0.313, 9.268], [1.906, 10.106, 6.744], [2.13, 1.106, 6.167], [9.818, 0.949, 11.146], [5.07, 1.144, 6.382], [5.334, 5.141, 7.4], [5.189, 0.156, 11.981], [5.798, 9.164, 12.218], [3.183, 1.61, 9.523], [7.661, 5.912, 9.308], [7.746, 10.481, 5.769], [3.649, 1.097, 5.584], [9.071, 6.394, 5.536], [5.04, 5.063, 10.132], [5.899, 4.034, 12.383], [9.815, 1.931, 7.269], [0.899, 1.515, 5.169], [6.113, 1.346, 12.63], [9.45, 4.824, 7.598], [9.256, 0.728, 8.208], [8.181, 7.773, 7.696], [7.981, 8.925, 5.33], [3.826, 5.588, 12.504], [7.047, 3.093, 14.397], [8.751, 1.072, 5.052], [8.839, 8.823, 14.263], [6.294, 6.574, 11.973], [1.028, 3.088, 9.55], [1.247, 8.889, 19.678], [6.75, 9.209, 23.381], [6.421, 7.562, 19.08], [8.5, 6.625, 22.282], [4.998, 1.373, 22.28], [3.414, 5.472, 19.545], [4.998, 6.623, 22.283], [9.44, 3.337, 19.24], [8.638, 1.899, 18.106], [2.852, 10.552, 17.922], [9.772, 9.699, 19.512], [4.975, 6.566, 20.178], [1.497, 10.504, 23.751], [7.117, 0.434, 17.758], [10.253, 5.216, 21.803], [1.763, 2.361, 17.139], [10.25, 9.212, 23.382], [1.498, 6.623, 22.287], [10.246, 10.466, 21.798], [2.66, 10.432, 15.168], [2.076, 3.786, 19.51], [3.247, 10.461, 21.796], [10.25, 3.96, 23.384], [6.75, 2.486, 21.992], [1.497, 2.81, 23.807], [4.322, 4.021, 18.536], [8.644, 4.862, 17.707], [9.487, 3.008, 16.638], [1.561, 6.267, 20.199], [8.5, 8.061, 23.809], [6.15, 8.174, 17.199], [4.998, 10.502, 23.752], [6.439, 0.126, 19.673], [10.25, 7.742, 21.992], [8.42, 0.965, 20.039], [3.002, 6.736, 18.056], [8.497, 10.502, 23.756], [2.964, 9.918, 19.798], [8.5, 1.374, 22.282], [3.25, 9.21, 23.38], [0.867, 7.217, 18.318], [1.499, 8.063, 23.81], [1.927, 1.155, 20.094], [4.839, 5.791, 14.986], [6.751, 10.46, 21.796], [3.248, 7.736, 21.994], [4.971, 9.216, 19.512], [7.24, 3.279, 17.895], [0.576, 1.672, 15.033], [3.218, 2.253, 18.601], [10.249, 2.494, 21.989], [1.262, 0.422, 16.533], [10.139, 0.39, 17.913], [6.75, 7.736, 21.993], [8.496, 5.252, 23.754], [0.731, 3.667, 15.707], [9.947, 5.838, 19.044], [7.359, 5.935, 18.782], [4.999, 2.81, 23.806], [3.245, 5.209, 21.8], [0.308, 4.415, 20.032], [4.804, 1.295, 20.038], [6.747, 5.21, 21.798], [3.248, 2.487, 21.993], [4.997, 5.251, 23.756], [3.248, 3.958, 23.384], [8.501, 2.811, 23.809], [1.496, 1.375, 22.278], [8.868, 7.428, 15.088], [4.999, 8.061, 23.807], [6.749, 3.958, 23.382], [1.499, 5.253, 23.763], [0.624, 6.878, 14.879], [3.771, 8.337, 16.275], [1.783, 9.517, 12.721], [4.152, 1.049, 15.336], [7.73, 8.942, 19.767], [6.745, 9.733, 16.382], [8.007, 9.988, 15.063], [10.349, 9.407, 14.192], [4.493, 2.591, 14.309], [0.324, 5.438, 16.792], [5.517, 3.987, 16.504], [4.408, 1.946, 16.936], [3.712, 0.199, 12.537], [9.683, 8.254, 18.279], [1.375, 8.425, 16.661], [5.236, 10.078, 15.442], [8.992, 1.717, 14.08], [7.888, 5.503, 14.009], [9.932, 4.338, 14.292], [7.559, 5.275, 16.116]]}, "run_times": ["melt and quench of 2 cells with the learned potential PET-MAD, 64 runs (164 atoms): 2,234 to 7,259 s each on 4 vCPUs (AMD EPYC, Intel Xeon).", "r²SCAN relaxation, 128 runs (164 atoms): 120 to 1,363 s each on 16 vCPUs (AMD EPYC, Intel Xeon).", "HSE06 single point, 4 runs (164 atoms): 431 to 812 s each on 16 vCPUs (AMD EPYC, Intel Xeon)."]}